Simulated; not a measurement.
{"series": "dissociative adsorption, as the face changes (reaction: PH₂C(CH₃)₃(g) → PHC(CH₃)₃* + H*; crystal: AlAs; cover of the other sites: none)", "what_changes": "the face", "about": "These values are gathered from the members' own records, and the series may have further members that aren't given here. A pair of members is compared in the methods that have both. The methods disagree on it if two put it in opposite orders, each by more than any stated margin, and it's otherwise too close to tell if one is within that margin. Signs are counted likewise. A percentage is null where the mean size is within the margin. Agreement between methods doesn't show that they're right.", "quantities": [{"quantity": "the barrier from the lowest earlier minimum on the surface to the saddle, in eV", "methods_and_checks": ["Plane-wave PAW DFT on slabs in VASP 6.6.1, with no zero-point terms. A learned potential proposed the structures, r²SCAN+rVV10 converged them, and any other method is a single point on those. This sort of step missed our check against measurements. Against 3 measured activation energies of hydrides' and HCl's sticking on Si(001) and Ge(001), with zero-point terms added and the lowest of our mechanisms for each, r²SCAN+rVV10 was off by 0.33 eV on average (98% of their mean size), and too low in each. On the same structures the error was 0.26 eV (77%) in HSE06-D3(BJ), 0.21 eV (62%) in rev-vdW-DF2, 0.19 eV (57%) in RPBE. An apparent activation energy of sticking is only a rough measure of the saddle's energy from the gas. These checks, and any counts of repeated searches, are from calculations in our DFT code, another code. On our DFT code's structures for 81 cases, VASP's barriers and energies differed from that code's by a mean 0.016 eV in r²SCAN+rVV10 (1.4% of their mean size), by 0.009 eV or less in HSE06-D3(BJ) and RPBE (under 1%), and by 0.031 eV in rev-vdW-DF2 (3%). In the 38 quickest of 64 cases that were repeated whole, r²SCAN+rVV10's values differed by a median 0.013 eV (1%). But three of those searches ended with another path or site, and had values up to fourfold, or 1.5 eV, apart. RPBE has no dispersion term, so can put a state that dispersion binds, as it does a large adsorbed molecule, far too high. The methods' agreement is therefore also counted without it."], "members": [{"member": "(001)-c(4×4)β, at the two atoms of one dimer (bare As and bare As)", "note": "Its own record lists a doubt. ", "r²SCAN+rVV10": 1.88, "HSE06-D3(BJ)": 1.95, "rev-vdW-DF2": 1.77, "RPBE": 1.9}, {"member": "(110), at two bonded surface atoms (bare Al and bare As)", "note": "In its lowest product a fragment is also bonded to a further atom of the surface, and other members may have missed such a form. Its reaction energy is for the product in which PHC(CH₃)₃ goes to the As atom and H to the Al atom, and its other values are for a path on which PHC(CH₃)₃ goes to the Al atom and H to the As atom.", "r²SCAN+rVV10": 1.48, "HSE06-D3(BJ)": 1.54, "rev-vdW-DF2": 1.41, "RPBE": 1.41}], "agreement": {"margin": 0.03, "all methods but RPBE": {"on_each_member's_sign": {"agree": 2, "disagree": 0}, "on_each_pair's_order": {"agree": 1, "disagree": 0}}, "all methods": {"on_each_member's_sign": {"agree": 2, "disagree": 0}, "on_each_pair's_order": {"agree": 1, "disagree": 0}}, "HSE06-D3(BJ) against r²SCAN+rVV10": {"on_each_member's_sign": {"agree": 2, "disagree": 0}, "on_each_pair's_order": {"agree": 1, "disagree": 0}, "mean_difference": 0.065, "mean_absolute_difference_as_percent_of_the_mean_size": 3.9, "mean_absolute_difference_in_changes_between_members_as_percent_of_their_mean_size": 2.5}, "rev-vdW-DF2 against r²SCAN+rVV10": {"on_each_member's_sign": {"agree": 2, "disagree": 0}, "on_each_pair's_order": {"agree": 1, "disagree": 0}, "mean_difference": -0.09, "mean_absolute_difference_as_percent_of_the_mean_size": 5.4, "mean_absolute_difference_in_changes_between_members_as_percent_of_their_mean_size": 10.0}, "RPBE against r²SCAN+rVV10": {"on_each_member's_sign": {"agree": 2, "disagree": 0}, "on_each_pair's_order": {"agree": 1, "disagree": 0}, "mean_difference": -0.025, "mean_absolute_difference_as_percent_of_the_mean_size": 2.7, "mean_absolute_difference_in_changes_between_members_as_percent_of_their_mean_size": 22.5}}}, {"quantity": "the largest rise on the whole way from the reactants to the products, any desorption included, in eV", "methods_and_checks": ["Plane-wave PAW DFT on slabs in VASP 6.6.1, with no zero-point terms. A learned potential proposed the structures, r²SCAN+rVV10 converged them, and any other method is a single point on those. This sort of step missed our check against measurements. Against 3 measured activation energies of hydrides' and HCl's sticking on Si(001) and Ge(001), with zero-point terms added and the lowest of our mechanisms for each, r²SCAN+rVV10 was off by 0.33 eV on average (98% of their mean size), and too low in each. On the same structures the error was 0.26 eV (77%) in HSE06-D3(BJ), 0.21 eV (62%) in rev-vdW-DF2, 0.19 eV (57%) in RPBE. An apparent activation energy of sticking is only a rough measure of the saddle's energy from the gas. These checks, and any counts of repeated searches, are from calculations in our DFT code, another code. On our DFT code's structures for 81 cases, VASP's barriers and energies differed from that code's by a mean 0.016 eV in r²SCAN+rVV10 (1.4% of their mean size), by 0.009 eV or less in HSE06-D3(BJ) and RPBE (under 1%), and by 0.031 eV in rev-vdW-DF2 (3%). In the 38 quickest of 64 cases that were repeated whole, r²SCAN+rVV10's values differed by a median 0.013 eV (1%). But three of those searches ended with another path or site, and had values up to fourfold, or 1.5 eV, apart. RPBE has no dispersion term, so can put a state that dispersion binds, as it does a large adsorbed molecule, far too high. The methods' agreement is therefore also counted without it."], "members": [{"member": "(001)-c(4×4)β, at the two atoms of one dimer (bare As and bare As)", "note": "Its own record lists a doubt. ", "r²SCAN+rVV10": 1.88, "HSE06-D3(BJ)": 1.95, "rev-vdW-DF2": 1.77, "RPBE": 2.07}, {"member": "(110), at two bonded surface atoms (bare Al and bare As)", "note": "In its lowest product a fragment is also bonded to a further atom of the surface, and other members may have missed such a form. Its reaction energy is for the product in which PHC(CH₃)₃ goes to the As atom and H to the Al atom, and its other values are for a path on which PHC(CH₃)₃ goes to the Al atom and H to the As atom.", "r²SCAN+rVV10": 1.48, "HSE06-D3(BJ)": 1.54, "rev-vdW-DF2": 1.41, "RPBE": 1.41}], "agreement": {"margin": 0.03, "all methods but RPBE": {"on_each_member's_sign": {"agree": 2, "disagree": 0}, "on_each_pair's_order": {"agree": 1, "disagree": 0}}, "all methods": {"on_each_member's_sign": {"agree": 2, "disagree": 0}, "on_each_pair's_order": {"agree": 1, "disagree": 0}}, "HSE06-D3(BJ) against r²SCAN+rVV10": {"on_each_member's_sign": {"agree": 2, "disagree": 0}, "on_each_pair's_order": {"agree": 1, "disagree": 0}, "mean_difference": 0.065, "mean_absolute_difference_as_percent_of_the_mean_size": 3.9, "mean_absolute_difference_in_changes_between_members_as_percent_of_their_mean_size": 2.5}, "rev-vdW-DF2 against r²SCAN+rVV10": {"on_each_member's_sign": {"agree": 2, "disagree": 0}, "on_each_pair's_order": {"agree": 1, "disagree": 0}, "mean_difference": -0.09, "mean_absolute_difference_as_percent_of_the_mean_size": 5.4, "mean_absolute_difference_in_changes_between_members_as_percent_of_their_mean_size": 10.0}, "RPBE against r²SCAN+rVV10": {"on_each_member's_sign": {"agree": 2, "disagree": 0}, "on_each_pair's_order": {"agree": 1, "disagree": 0}, "mean_difference": 0.06, "mean_absolute_difference_as_percent_of_the_mean_size": 7.7, "mean_absolute_difference_in_changes_between_members_as_percent_of_their_mean_size": 65.0}}}, {"quantity": "the saddle's energy from the gas, in eV", "methods_and_checks": ["Plane-wave PAW DFT on slabs in VASP 6.6.1, with no zero-point terms. A learned potential proposed the structures, r²SCAN+rVV10 converged them, and any other method is a single point on those. This sort of step missed our check against measurements. Against 3 measured activation energies of hydrides' and HCl's sticking on Si(001) and Ge(001), with zero-point terms added and the lowest of our mechanisms for each, r²SCAN+rVV10 was off by 0.33 eV on average (98% of their mean size), and too low in each. On the same structures the error was 0.26 eV (77%) in HSE06-D3(BJ), 0.21 eV (62%) in rev-vdW-DF2, 0.19 eV (57%) in RPBE. An apparent activation energy of sticking is only a rough measure of the saddle's energy from the gas. These checks, and any counts of repeated searches, are from calculations in our DFT code, another code. On our DFT code's structures for 81 cases, VASP's barriers and energies differed from that code's by a mean 0.016 eV in r²SCAN+rVV10 (1.4% of their mean size), by 0.009 eV or less in HSE06-D3(BJ) and RPBE (under 1%), and by 0.031 eV in rev-vdW-DF2 (3%). In the 38 quickest of 64 cases that were repeated whole, r²SCAN+rVV10's values differed by a median 0.013 eV (1%). But three of those searches ended with another path or site, and had values up to fourfold, or 1.5 eV, apart. RPBE has no dispersion term, so can put a state that dispersion binds, as it does a large adsorbed molecule, far too high. The methods' agreement is therefore also counted without it."], "members": [{"member": "(001)-c(4×4)β, at the two atoms of one dimer (bare As and bare As)", "note": "Its own record lists a doubt. ", "r²SCAN+rVV10": 1.42, "HSE06-D3(BJ)": 1.35, "rev-vdW-DF2": 1.36, "RPBE": 2.07}, {"member": "(110), at two bonded surface atoms (bare Al and bare As)", "note": "In its lowest product a fragment is also bonded to a further atom of the surface, and other members may have missed such a form. Its reaction energy is for the product in which PHC(CH₃)₃ goes to the As atom and H to the Al atom, and its other values are for a path on which PHC(CH₃)₃ goes to the Al atom and H to the As atom.", "r²SCAN+rVV10": 0.06, "HSE06-D3(BJ)": -0.06, "rev-vdW-DF2": 0.14, "RPBE": 0.91}], "agreement": {"margin": 0.03, "all methods but RPBE": {"on_each_member's_sign": {"agree": 1, "disagree": 1}, "on_each_pair's_order": {"agree": 1, "disagree": 0}}, "all methods": {"on_each_member's_sign": {"agree": 1, "disagree": 1}, "on_each_pair's_order": {"agree": 1, "disagree": 0}}, "HSE06-D3(BJ) against r²SCAN+rVV10": {"on_each_member's_sign": {"agree": 1, "disagree": 1}, "on_each_pair's_order": {"agree": 1, "disagree": 0}, "mean_difference": -0.095, "mean_absolute_difference_as_percent_of_the_mean_size": 12.8, "mean_absolute_difference_in_changes_between_members_as_percent_of_their_mean_size": 3.7}, "rev-vdW-DF2 against r²SCAN+rVV10": {"on_each_member's_sign": {"agree": 2, "disagree": 0}, "on_each_pair's_order": {"agree": 1, "disagree": 0}, "mean_difference": 0.01, "mean_absolute_difference_as_percent_of_the_mean_size": 9.5, "mean_absolute_difference_in_changes_between_members_as_percent_of_their_mean_size": 10.3}, "RPBE against r²SCAN+rVV10": {"on_each_member's_sign": {"agree": 2, "disagree": 0}, "on_each_pair's_order": {"agree": 1, "disagree": 0}, "mean_difference": 0.75, "mean_absolute_difference_as_percent_of_the_mean_size": 101.4, "mean_absolute_difference_in_changes_between_members_as_percent_of_their_mean_size": 14.7}}}, {"quantity": "the adsorption energy, in eV", "methods_and_checks": ["Plane-wave PAW DFT on slabs in VASP 6.6.1, with no zero-point terms. A learned potential proposed the structures, r²SCAN+rVV10 converged them, and any other method is a single point on those. This sort of step missed our check against measurements. Against 3 measured activation energies of hydrides' and HCl's sticking on Si(001) and Ge(001), with zero-point terms added and the lowest of our mechanisms for each, r²SCAN+rVV10 was off by 0.33 eV on average (98% of their mean size), and too low in each. On the same structures the error was 0.26 eV (77%) in HSE06-D3(BJ), 0.21 eV (62%) in rev-vdW-DF2, 0.19 eV (57%) in RPBE. An apparent activation energy of sticking is only a rough measure of the saddle's energy from the gas. These checks, and any counts of repeated searches, are from calculations in our DFT code, another code. On our DFT code's structures for 81 cases, VASP's barriers and energies differed from that code's by a mean 0.016 eV in r²SCAN+rVV10 (1.4% of their mean size), by 0.009 eV or less in HSE06-D3(BJ) and RPBE (under 1%), and by 0.031 eV in rev-vdW-DF2 (3%). In the 38 quickest of 64 cases that were repeated whole, r²SCAN+rVV10's values differed by a median 0.013 eV (1%). But three of those searches ended with another path or site, and had values up to fourfold, or 1.5 eV, apart. RPBE has no dispersion term, so can put a state that dispersion binds, as it does a large adsorbed molecule, far too high. The methods' agreement is therefore also counted without it."], "members": [{"member": "(001)-c(4×4)β, at the two atoms of one dimer (bare As and bare As)", "note": "Its own record lists a doubt. ", "r²SCAN+rVV10": -0.46, "HSE06-D3(BJ)": -0.6, "rev-vdW-DF2": -0.41, "RPBE": 0.17}, {"member": "(110), at two bonded surface atoms (bare Al and bare As)", "note": "In its lowest product a fragment is also bonded to a further atom of the surface, and other members may have missed such a form. Its reaction energy is for the product in which PHC(CH₃)₃ goes to the As atom and H to the Al atom, and its other values are for a path on which PHC(CH₃)₃ goes to the Al atom and H to the As atom.", "r²SCAN+rVV10": -1.42, "HSE06-D3(BJ)": -1.6, "rev-vdW-DF2": -1.26, "RPBE": -0.5}], "agreement": {"margin": 0.03, "all methods but RPBE": {"on_each_member's_sign": {"agree": 2, "disagree": 0}, "on_each_pair's_order": {"agree": 1, "disagree": 0}}, "all methods": {"on_each_member's_sign": {"agree": 1, "disagree": 1}, "on_each_pair's_order": {"agree": 1, "disagree": 0}}, "HSE06-D3(BJ) against r²SCAN+rVV10": {"on_each_member's_sign": {"agree": 2, "disagree": 0}, "on_each_pair's_order": {"agree": 1, "disagree": 0}, "mean_difference": -0.16, "mean_absolute_difference_as_percent_of_the_mean_size": 17.0, "mean_absolute_difference_in_changes_between_members_as_percent_of_their_mean_size": 4.2}, "rev-vdW-DF2 against r²SCAN+rVV10": {"on_each_member's_sign": {"agree": 2, "disagree": 0}, "on_each_pair's_order": {"agree": 1, "disagree": 0}, "mean_difference": 0.105, "mean_absolute_difference_as_percent_of_the_mean_size": 11.2, "mean_absolute_difference_in_changes_between_members_as_percent_of_their_mean_size": 11.5}, "RPBE against r²SCAN+rVV10": {"on_each_member's_sign": {"agree": 1, "disagree": 1}, "on_each_pair's_order": {"agree": 1, "disagree": 0}, "mean_difference": 0.775, "mean_absolute_difference_as_percent_of_the_mean_size": 82.4, "mean_absolute_difference_in_changes_between_members_as_percent_of_their_mean_size": 30.2}}}, {"quantity": "the reaction energy, in eV", "methods_and_checks": ["Plane-wave PAW DFT on slabs in VASP 6.6.1, with no zero-point terms. A learned potential proposed the structures, r²SCAN+rVV10 converged them, and any other method is a single point on those. This sort of step missed our check against measurements. Against 3 measured activation energies of hydrides' and HCl's sticking on Si(001) and Ge(001), with zero-point terms added and the lowest of our mechanisms for each, r²SCAN+rVV10 was off by 0.33 eV on average (98% of their mean size), and too low in each. On the same structures the error was 0.26 eV (77%) in HSE06-D3(BJ), 0.21 eV (62%) in rev-vdW-DF2, 0.19 eV (57%) in RPBE. An apparent activation energy of sticking is only a rough measure of the saddle's energy from the gas. These checks, and any counts of repeated searches, are from calculations in our DFT code, another code. On our DFT code's structures for 81 cases, VASP's barriers and energies differed from that code's by a mean 0.016 eV in r²SCAN+rVV10 (1.4% of their mean size), by 0.009 eV or less in HSE06-D3(BJ) and RPBE (under 1%), and by 0.031 eV in rev-vdW-DF2 (3%). In the 38 quickest of 64 cases that were repeated whole, r²SCAN+rVV10's values differed by a median 0.013 eV (1%). But three of those searches ended with another path or site, and had values up to fourfold, or 1.5 eV, apart. RPBE has no dispersion term, so can put a state that dispersion binds, as it does a large adsorbed molecule, far too high. The methods' agreement is therefore also counted without it."], "members": [{"member": "(001)-c(4×4)β, at the two atoms of one dimer (bare As and bare As)", "note": "Its own record lists a doubt. ", "r²SCAN+rVV10": -0.54, "HSE06-D3(BJ)": -0.78, "rev-vdW-DF2": -0.43, "RPBE": 0.47}, {"member": "(110), at two bonded surface atoms (bare Al and bare As)", "note": "In its lowest product a fragment is also bonded to a further atom of the surface, and other members may have missed such a form. Its reaction energy is for the product in which PHC(CH₃)₃ goes to the As atom and H to the Al atom, and its other values are for a path on which PHC(CH₃)₃ goes to the Al atom and H to the As atom.", "r²SCAN+rVV10": -0.91, "HSE06-D3(BJ)": -1.12, "rev-vdW-DF2": -0.87, "RPBE": 0.07}], "agreement": {"margin": 0.03, "all methods but RPBE": {"on_each_member's_sign": {"agree": 2, "disagree": 0}, "on_each_pair's_order": {"agree": 1, "disagree": 0}}, "all methods": {"on_each_member's_sign": {"agree": 0, "disagree": 2}, "on_each_pair's_order": {"agree": 1, "disagree": 0}}, "HSE06-D3(BJ) against r²SCAN+rVV10": {"on_each_member's_sign": {"agree": 2, "disagree": 0}, "on_each_pair's_order": {"agree": 1, "disagree": 0}, "mean_difference": -0.225, "mean_absolute_difference_as_percent_of_the_mean_size": 31.0, "mean_absolute_difference_in_changes_between_members_as_percent_of_their_mean_size": 8.1}, "rev-vdW-DF2 against r²SCAN+rVV10": {"on_each_member's_sign": {"agree": 2, "disagree": 0}, "on_each_pair's_order": {"agree": 1, "disagree": 0}, "mean_difference": 0.075, "mean_absolute_difference_as_percent_of_the_mean_size": 10.3, "mean_absolute_difference_in_changes_between_members_as_percent_of_their_mean_size": 18.9}, "RPBE against r²SCAN+rVV10": {"on_each_member's_sign": {"agree": 0, "disagree": 2}, "on_each_pair's_order": {"agree": 1, "disagree": 0}, "mean_difference": 0.995, "mean_absolute_difference_as_percent_of_the_mean_size": 137.2, "mean_absolute_difference_in_changes_between_members_as_percent_of_their_mean_size": 8.1}}}]}